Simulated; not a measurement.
{"formula": "Tm4RhIn", "space_group": "F-43m", "property": "optical response and colour of a metal", "method": {"name": "r²SCAN", "program": "our DFT code", "known_error": "In our tests on 21 metals, its reflectance near 633 nm missed the measured one by 4 percentage points in the median, but by 19 to 28 in copper, TiN and AuAl₂, and in an earlier test by 38 in VN."}, "notes": ["The spectrum is that of independent particles, without local fields or spin–orbit coupling. The free electrons' damping isn't calculated, but taken as 0.1 eV. The transitions between bands are smeared by 0.1 eV, and their lifetimes, which would smooth peaks and dips, are left out.", "A reflectance is a flat surface's at normal incidence, and the colour is that of its mirror reflection in daylight. They and ε are means over polarisations. The film is free-standing and has that mean ε, and the sunlight is AM1.5G. The sphere is far smaller than the wavelength, and a value for a range is a mean over photon energy. The dip is the lowest clear local minimum from 390 to 750 nm, and its place is only rough.", "The 4f electrons of Tm are held in the core, so every transition from or to them is missing.", "The lowest plasmon is taken as the first energy at which ε₁ rises through zero with an ε₂ under 2, or under 5 if that zero is sharp. The strongest peak of energy loss can lie far higher. Over 8 eV ε₁ often grazes zero, so the plasmon can be many eV wide, and another zero could have counted. Its energy hasn't been tested against measurement.", "The remaining notes are on the crystal's structure and ground state.", "Tm is calculated as trivalent, with its 4f electrons held in the core, so their moment and levels are left out. Its PAW file is pslibrary's, regenerated with an added f projector that was set by agreement with VASP."], "structure": {"cell": {"a": 13.387}, "sites": [["Tm", "16e", 0.0992, 0.0992, 0.0992], ["Tm", "24f", 0.3114, 0, 0], ["Tm", "24g", 0.5606, 0.25, 0.25], ["Rh", "16e", 0.8922, 0.8922, 0.8922], ["In", "16e", 0.3332, 0.3332, 0.3332]], "relaxed_in": "r²SCAN", "starting_structure": "a calculated one from the Materials Project"}, "values": {"unscreened_plasma_energy_of_free_electrons_eV": 1.08, "lowest_plasmon_eV": 13.03, "interband_onset_eV": null, "reflectance_percent": {"450 nm": 56, "550 nm": 47, "633 nm": 50, "650 nm": 52}, "permittivity_at_633_nm": {"ε1": -0.75, "ε2": 15}, "dip_in_reflectance": {"wavelength_nm": 600, "reflectance_percent": 45}, "interband_ε2": {"0.5 eV": 95, "0.75 eV": 44, "1 eV": 35, "1.25 eV": 33, "1.5 eV": 27, "2 eV": 14, "3 eV": 14, "5 eV": 7.8}, "plasmonic_quality_−ε1/ε2_at_633_nm": 0.05, "colour_CIELAB": {"L*": 75, "a*": 2, "b*": -7, "C*": 8}, "sunlight_absorbed_by_an_opaque_piece_percent": 43, "daylight_through_a_10_nm_film_percent": 27, "absorption_of_a_small_sphere_in_water_um2_per_um3": {"400 to 700 nm": 15, "700 to 1350 nm": 5.2}, "mean_interband_ε2_from_800_to_2500_nm": 43}, "ground_state": {"method": "r²SCAN", "program": "our DFT code", "energy_above_hull_meV_per_atom": 0, "magnetic_order_without_4f_moments": "none"}, "notes_on_the_results": {"notes": ["The mean ε₁ first rises through zero at 0.83 eV, but with an ε₂ of 38 that is too damped to count as a plasmon. The lowest zero that is sharp, or has little loss, is the plasmon at 13.03 eV.", "Up to 8 eV, the mean ε₂ of the transitions between bands has a local peak of 19 at 2.5 eV. It is already over 1 at 0.3 eV, the lowest energy that is looked at, so no onset is given. A clear window, in which it stays under 1 just above the plasmon, is looked for only where the plasmon lies under 5 eV.", "Between 0.5 and 5 eV, a small sphere of it in water absorbs with its most prominent peak at 2.00 eV, where its cross-section for each volume is 14 μm² per μm³ and ε is 0.32 + 14i. By 5 eV that cross-section has risen further, to 68. The sphere's plasmon needs ε₁ near −3.5 and a small ε₂."]}, "run_times": {"this_property": ["Our DFT code, r²SCAN single point with independent-particle optics (24 atoms, 5×5×5 k-mesh, 413 bands, k·p interpolation between the k-points): 4.5 min on 4 vCPUs (AMD EPYC)."]}}